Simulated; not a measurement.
{"formula": "CaCu9Ge4", "space_group": "I4/mcm", "property": "orbital make-up of the electronic states", "method": {"name": "r²SCAN, with Löwdin's projections of the states", "program": "our DFT code", "known_error": "In our tests on 61 crystals, our DFT code and VASP agreed within 0.05 eV on a centre and 1 point on a share nine times in ten, but another choice of orbitals often changes a share by 10 to 60% of itself, and typically moves a centre by 0.1 eV, or by 0.3 for an early metal's d and 0.7 for a metal's p."}, "notes": ["Our DFT code projects the states on free atoms' orbitals, made orthogonal by Löwdin's method, and our own script averages over energy, so counts and shares are approximate.", "A shell's centre is the mean energy of the middle 80% of its filled states, over all its element's atoms, and its marks are the means around their 10% and 90% points. Its count includes its share of the bonds, so a formally empty shell has one too.", "Energies are from the Fermi level, and states are counted down to −12 eV, or −17 for Ge 4s and Ge 4p. A shell may have gaps between its marks, so its centre is a mean and needn't be a level. Weight in a distant band can pull a mark far out, and the centre too.", "Densities of states are of both spins, and are converged to about 5%, except beside narrow peaks and in dips. Those at the Fermi level are averaged over about 0.1 eV, so beside a steep edge they take in its tail.", "The rest of the states lies in shells that aren't named, such as most elements' outer s, or in no orbital, as between the atoms. Most metals' empty p shells aren't projected on, so their neighbours' counts and shares take in part of that weight.", "The empty d shell of Ca is projected on for the shares, and not for the counts.", "The d shell of Ca is wide enough to take in part of the neighbours' states, so its weight at the Fermi level can be too high."], "structure": {"cell": {"a": 8.178, "c": 11.796}, "sites": [["Ca", "4a", 0, 0, 0.25], ["Cu", "4d", 0, 0.5, 0], ["Cu", "16k", 0.0626, 0.2024, 0], ["Cu", "16l", 0.118, 0.618, 0.3211], ["Ge", "16l", 0.1792, 0.6792, 0.1218]], "relaxed_in": "r²SCAN", "starting_structure": "a calculated one from the Alexandria database"}, "values": {"filled_shells": {"Cu 3d": {"electrons_per_atom": 9.7, "centre_eV": -3.54, "lower_mark_eV": -4.9, "upper_mark_eV": -2.3}, "Ge 4s": {"electrons_per_atom": 1.6, "centre_eV": -9.29, "lower_mark_eV": -11.7, "upper_mark_eV": -2.8}, "Ge 4p": {"electrons_per_atom": 3.5, "centre_eV": -4.01, "lower_mark_eV": -7.3, "upper_mark_eV": -0.9}}, "states_at_the_fermi_level_per_eV_per_atom": 0.19, "mean_states_per_eV_per_atom_in_ranges_from_the_fermi_level": {"−1.5 to 0 eV": 0.36, "−0.3 to 0 eV": 0.18, "0 to 0.3 eV": 0.18, "0 to 1.5 eV": 0.24}, "shares_at_the_fermi_level_percent": {"Ge 4p": 36, "Cu 3d": 21, "Ca 3d": 10, "Ge 4s": 4, "the rest": 28}, "states_at_the_fermi_level_per_eV_per_atom_of_its_element": {"Ca 3d": 0.27, "Cu 3d": 0.062, "Ge 4s": 0.027, "Ge 4p": 0.24}}, "ground_state": {"method": "r²SCAN", "program": "our DFT code", "energy_above_hull_meV_per_atom": 0, "magnetic_order": "none"}, "notes_on_the_results": {"notes": ["Within 1.5 eV of the Fermi level the density of states, per eV and atom and averaged over about 0.1 eV, is highest (0.55) at −1.10 eV. Within 1.5 eV of the Fermi level it is lowest (0.16) at −0.30 eV."]}, "run_times": {"this_property": ["Our DFT code, r²SCAN single point with density of states, 2 runs (28 atoms, 6×6×6 k-mesh, 11×11×11 k-mesh for the density of states): 2.1 to 2.7 min each on 16 vCPUs (Intel Xeon).", "Of these, the runs added for the analysis of the shells (methods run: r²SCAN) used 43 vCPU-minutes.", "Of these, the runs added for the analysis of the Fermi level (methods run: r²SCAN) used 33 vCPU-minutes.", "A calculation may also rest on runs that weren't added for it."]}}